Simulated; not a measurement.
{"material": "amorphous SiO₂/largely crystalline HfO₂ with an oxide layer of 75% Ga and 25% Al", "family": "dipole layers between amorphous silica and largely crystalline hafnia", "design": {"dopant": "Al", "codopant": "Ga", "share": 75}, "added_cations_1e14_per_cm2": {"Al": 1.81, "Ga": 5.44}, "method": "Learned potentials made this structure. NEP89 quenched the two films, and PET-MAD relaxed them, and then, with every mass set to 25 u, melted the middle of the stack at 5000 K, held it at 3200 K for 4.5 ps, cooled it to 1400 K in 9 ps and then to 100 K, and relaxed it. r²SCAN at 500 eV (PAW, Γ point, dipole correction) then relaxed it for up to 12 steps, towards 0.12 eV/Å. Atoms tagged 0 stayed where the potentials put them, and those tagged 2 moved as one body. The undoped stacks' and crystalline oxides' values were calculated beforehand in the DFT code, with the same PAW files. A threshold shift is the vacuum step of a blank, which is the same stack with a layer of HfO₂, less this stack's.", "check_against_measurements": "This method missed its check: for six elements, differences between mean shifts were 0.32 V off, where 0.25 was allowed and predicting no change gives 0.44. That supports a large change's direction, and not its size. The other quantities are unchecked. Measured with Al alone, in other stacks: +40 mV for each 10¹⁴/cm² (Suarez-Segovia et al., IEEE Electron Device Letters), and +0.12 V for 0.56 nm of its oxide (Zheng et al., IEEE Transactions on Electron Devices, 2022). No measured shift was compared for Ga.", "limits": "There is no silicon channel, gate metal or fixed charge, and the layer was put at the interface by hand. The potentials have no explicit long-range electrostatics. PET-MAD's energies favour large dipoles more than r²SCAN's do, so it probably exaggerates differences between layers. The slab's free faces can set its gap. The melt's height is fixed by an assumed volume for each oxide, which the added thickness mostly repeats.", "note": "This is one small glass. Its step scatters from glass to glass by 0.6 to 1.2 V, depending on the layer, so only the mean of many is a prediction. A state's shares are as the DFT code divides it among the atoms, and another division would give other shares.", "zero_of_the_shifts": "The blank only adds HfO₂ to HfO₂, which should shift nothing, yet its vacuum step lies 0.26 ± 0.05 V from that of the stack with no layer, for an unknown cause. So the zero of these shifts is unsure by about that much, and those from the blank were mostly more negative than the measured ones.", "threshold_shift_of_all_cells_V": {"mean": 0.098, "standard_error": 0.073, "cells": 128, "mean_from_the_stack_with_no_layer": 0.363}, "r2SCAN": {"vacuum_step_hafnia_less_silica_eV": -2.439, "slab_gap_eV": 3.928, "highest_filled_state_shares": {"O": 0.96, "Si": 0.03, "Hf": 0.01, "Ga": 0.0, "Al": 0.01}, "lowest_empty_state_shares": {"O": 0.38, "Si": 0.0, "Hf": 0.6, "Ga": 0.01, "Al": 0.0}, "threshold_shift_V": 0.75, "largest_force_left_eV_per_angstrom": 0.096, "dopants": {"Al": {"effective_coordination_number": 4.38, "oxygen_bond_angstrom": 1.815, "share_of_its_oxygens_on_Si": 0.22, "share_of_its_oxygens_on_Hf": 0.67}, "Ga": {"effective_coordination_number": 4.1, "oxygen_bond_angstrom": 1.866, "share_of_its_oxygens_on_Si": 0.19, "share_of_its_oxygens_on_Hf": 0.76}}, "Si_O_Si_bridges": 44, "oxygens_on_one_Si": 8, "O_O_bonds": 0}, "structure_from_the_learned_potentials": {"cell_angstrom": [10.5, 10.5, 28.0], "elements": "O O O O O O O O O Si O O Si Si O Si Si Si O O O O O O O Si O O O O O Si O O O O O O O O O O Si Si Si O Si O O O Si O O O Si Si O O Si Si Si O Si O Si Si O O Si O Si Si O Hf O O O O O O O Hf Hf O O O Hf Hf O Hf O O O Hf Hf O Hf O O O Hf O O O O O O Hf O O O O Hf O O Hf O Hf Hf O O O O Hf O Hf O O O O O Hf O Hf Hf O Hf Hf O Hf O Hf O O O O O Ga Ga O O Al O O O Ga O Ga O O O Al Ga Ga", "tags": "10010001001010111010110111011000110111100011001000000010111011111011000022212112122111212112221111111212121121222111112212211211122222122122212211111111111111111111", "positions_angstrom": [[2.409, 2.718, 9.725], [7.977, 2.748, 6.635], [0.426, 9.484, 7.218], [2.742, 9.766, 12.117], [2.584, 2.646, 5.508], [4.185, 0.449, 5.969], [9.515, 9.741, 5.031], [1.5, 5.75, 9.545], [2.039, 4.202, 7.534], [7.746, 1.691, 7.831], [0.185, 9.466, 11.956], [6.371, 1.012, 7.374], [2.436, 1.18, 9.254], [0.568, 9.525, 5.591], [5.923, 4.538, 13.43], [5.296, 4.973, 9.516], [1.595, 5.791, 11.141], [9.56, 9.828, 8.006], [6.26, 10.266, 10.064], [1.297, 8.131, 5.094], [8.681, 6.141, 9.811], [3.813, 0.381, 9.478], [8.597, 4.931, 5.394], [8.789, 7.882, 11.623], [7.548, 1.995, 9.434], [3.33, 3.267, 10.931], [0.085, 3.268, 6.006], [8.049, 5.37, 12.186], [5.745, 5.8, 10.881], [8.351, 9.051, 7.25], [9.152, 0.88, 7.835], [5.559, 10.349, 6.627], [3.612, 2.017, 11.889], [1.81, 5.578, 15.271], [2.138, 6.81, 7.27], [1.327, 0.507, 10.246], [9.677, 9.205, 9.476], [6.646, 1.748, 11.916], [2.548, 4.546, 11.61], [9.245, 4.48, 7.978], [2.243, 1.184, 7.66], [7.773, 6.522, 7.345], [9.065, 6.299, 11.362], [3.398, 8.313, 11.848], [9.147, 3.828, 6.47], [1.614, 5.299, 5.211], [6.556, 1.074, 13.39], [8.038, 7.598, 5.008], [1.598, 0.23, 5.258], [6.657, 4.666, 8.605], [1.607, 3.85, 6.016], [4.051, 5.562, 8.528], [10.165, 6.702, 6.374], [6.602, 9.758, 5.487], [7.211, 0.939, 10.629], [1.216, 6.734, 5.935], [1.111, 1.176, 12.977], [6.394, 7.083, 13.134], [4.886, 9.684, 9.456], [2.69, 1.112, 6.091], [6.454, 5.677, 12.397], [2.288, 7.183, 11.548], [9.365, 9.281, 11.059], [4.363, 8.513, 10.511], [1.36, 0.06, 11.82], [8.066, 5.465, 8.526], [4.724, 3.622, 10.184], [8.472, 0.114, 11.244], [8.619, 6.443, 5.972], [5.19, 9.317, 7.859], [2.451, 5.576, 8.282], [8.099, 9.102, 5.638], [5.548, 4.036, 21.174], [4.079, 7.536, 22.562], [2.783, 2.289, 22.937], [3.438, 3.467, 14.322], [5.225, 9.286, 22.987], [6.838, 5.85, 19.385], [0.994, 2.362, 15.87], [8.078, 4.037, 20.984], [9.498, 6.011, 15.809], [6.665, 5.786, 21.465], [1.414, 2.289, 21.462], [10.003, 0.944, 18.003], [9.564, 3.653, 17.851], [9.519, 9.231, 19.308], [1.416, 9.288, 21.459], [0.165, 5.667, 17.339], [10.476, 2.286, 22.988], [3.107, 0.722, 18.896], [4.724, 5.904, 15.462], [2.784, 9.291, 22.934], [2.782, 5.792, 22.936], [4.078, 0.536, 22.564], [7.857, 4.228, 18.708], [1.686, 2.196, 19.094], [3.117, 4.122, 18.725], [4.312, 2.453, 19.144], [10.461, 10.208, 15.602], [7.148, 2.258, 19.274], [3.806, 9.826, 16.17], [2.828, 7.538, 20.977], [1.775, 9.384, 19.371], [5.223, 5.785, 22.987], [4.642, 0.669, 17.455], [8.033, 5.789, 22.941], [7.36, 0.684, 17.115], [8.442, 10.345, 15.63], [0.298, 4.038, 21.175], [6.912, 9.31, 19.321], [0.299, 7.538, 21.174], [10.477, 9.288, 22.987], [9.329, 7.537, 22.567], [5.454, 8.765, 15.637], [2.124, 0.024, 17.236], [5.057, 7.174, 17.001], [9.258, 5.992, 18.707], [0.334, 9.51, 17.73], [4.077, 4.035, 22.565], [8.079, 0.538, 20.983], [3.08, 7.932, 16.069], [8.035, 2.29, 22.942], [8.08, 7.536, 20.983], [5.264, 3.945, 15.22], [1.678, 5.705, 19.371], [6.666, 2.288, 21.467], [3.99, 5.975, 18.326], [3.838, 3.602, 16.813], [6.503, 3.647, 17.075], [2.828, 0.538, 20.978], [5.55, 0.538, 21.175], [9.331, 0.536, 22.566], [0.3, 0.538, 21.171], [1.414, 5.789, 21.461], [2.614, 7.493, 18.885], [5.225, 2.287, 22.992], [6.666, 9.287, 21.464], [8.234, 0.348, 18.922], [5.552, 7.537, 21.174], [9.328, 4.037, 22.569], [8.034, 9.29, 22.94], [8.089, 7.648, 18.879], [2.826, 4.038, 20.98], [10.476, 5.788, 22.99], [3.008, 0.493, 14.731], [0.08, 5.817, 11.704], [7.038, 6.996, 17.103], [3.129, 6.712, 14.68], [5.778, 2.081, 17.868], [3.935, 7.828, 13.341], [5.887, 10.114, 13.249], [6.085, 8.536, 13.954], [7.962, 1.065, 14.19], [8.933, 8.703, 17.049], [5.505, 1.931, 14.347], [2.245, 3.82, 15.683], [7.835, 8.683, 14.647], [3.724, 1.786, 13.627], [4.172, 8.644, 18.178], [1.472, 4.094, 17.476], [0.953, 7.547, 17.652], [0.423, 2.494, 17.663], [1.12, 0.879, 14.778], [8.343, 7.342, 15.785]]}, "structure_after_r2SCAN": {"cell_angstrom": [10.5, 10.5, 28.0], "elements": "O O O O O O O O O Si O O Si Si O Si Si Si O O O O O O O Si O O O O O Si O O O O O O O O O O Si Si Si O Si O O O Si O O O Si Si O O Si Si Si O Si O Si Si O O Si O Si Si O Hf O O O O O O O Hf Hf O O O Hf Hf O Hf O O O Hf Hf O Hf O O O Hf O O O O O O Hf O O O O Hf O O Hf O Hf Hf O O O O Hf O Hf O O O O O Hf O Hf Hf O Hf Hf O Hf O Hf O O O O O Ga Ga O O Al O O O Ga O Ga O O O Al Ga Ga", "tags": "10010001001010111010110111011000110111100011001000000010111011111011000022212112122111212112221111111212121121222111112212211211122222122122212211111111111111111111", "positions_angstrom": [[2.482, 2.808, 9.679], [7.977, 2.748, 6.635], [0.426, 9.484, 7.218], [2.682, 9.891, 12.059], [2.584, 2.646, 5.508], [4.185, 0.449, 5.969], [9.515, 9.741, 5.031], [1.537, 5.82, 9.562], [2.039, 4.202, 7.534], [7.746, 1.691, 7.831], [0.154, 9.629, 11.966], [6.371, 1.012, 7.374], [2.459, 1.26, 9.235], [0.568, 9.525, 5.591], [5.852, 4.842, 13.309], [5.314, 5.046, 9.495], [1.621, 5.866, 11.157], [9.56, 9.828, 8.006], [6.255, 10.331, 10.052], [1.297, 8.131, 5.094], [8.707, 6.17, 9.79], [3.838, 0.467, 9.47], [8.597, 4.931, 5.394], [8.833, 7.956, 11.604], [7.56, 2.055, 9.405], [3.355, 3.357, 10.913], [0.085, 3.268, 6.006], [8.037, 5.52, 12.179], [5.779, 5.996, 10.764], [8.351, 9.051, 7.25], [9.152, 0.88, 7.835], [5.559, 10.349, 6.627], [3.619, 2.095, 11.855], [1.833, 5.927, 15.181], [2.138, 6.81, 7.27], [1.304, 0.632, 10.192], [9.688, 9.257, 9.492], [6.623, 1.944, 11.798], [2.546, 4.605, 11.611], [9.245, 4.48, 7.978], [2.243, 1.184, 7.66], [7.773, 6.522, 7.345], [9.095, 6.38, 11.332], [3.374, 8.459, 11.82], [9.147, 3.828, 6.47], [1.614, 5.299, 5.211], [6.556, 1.362, 13.299], [8.038, 7.598, 5.008], [1.598, 0.23, 5.258], [6.657, 4.666, 8.605], [1.607, 3.85, 6.016], [4.051, 5.562, 8.528], [10.165, 6.702, 6.374], [6.602, 9.758, 5.487], [7.194, 1.022, 10.597], [1.216, 6.734, 5.935], [1.082, 1.397, 12.852], [6.406, 7.375, 12.957], [4.886, 9.753, 9.435], [2.69, 1.112, 6.091], [6.456, 5.934, 12.28], [2.332, 7.239, 11.622], [9.354, 9.378, 11.062], [4.334, 8.605, 10.493], [1.325, 0.22, 11.767], [8.066, 5.465, 8.526], [4.779, 3.741, 10.263], [8.42, 0.182, 11.255], [8.619, 6.443, 5.972], [5.19, 9.317, 7.859], [2.451, 5.576, 8.282], [8.099, 9.102, 5.638], [5.567, 4.462, 20.967], [4.098, 7.962, 22.354], [2.802, 2.715, 22.729], [3.453, 3.752, 14.206], [5.244, 9.712, 22.78], [6.831, 6.292, 19.171], [1.015, 2.697, 15.713], [8.097, 4.463, 20.777], [9.544, 6.364, 15.609], [6.684, 6.212, 21.257], [1.433, 2.715, 21.254], [10.043, 1.339, 17.844], [9.551, 4.029, 17.648], [9.542, 9.642, 19.108], [1.434, 9.714, 21.252], [0.204, 6.053, 17.136], [10.495, 2.712, 22.781], [3.109, 1.136, 18.712], [4.763, 6.24, 15.399], [2.803, 9.716, 22.726], [2.801, 6.218, 22.728], [4.097, 0.962, 22.357], [7.876, 4.666, 18.498], [1.687, 2.597, 18.916], [3.117, 4.519, 18.562], [4.323, 2.858, 19.001], [10.494, 10.542, 15.452], [7.158, 2.67, 19.076], [3.9, 10.135, 16.08], [2.847, 7.964, 20.769], [1.802, 9.783, 19.176], [5.242, 6.211, 22.779], [4.688, 1.047, 17.314], [8.052, 6.215, 22.733], [7.412, 1.048, 16.908], [8.471, 10.672, 15.438], [0.317, 4.464, 20.967], [6.953, 9.706, 19.114], [0.318, 7.964, 20.966], [10.496, 9.714, 22.78], [9.348, 7.963, 22.359], [5.496, 9.023, 15.53], [2.178, 0.38, 17.064], [5.165, 7.482, 16.946], [9.282, 6.37, 18.522], [0.359, 9.902, 17.536], [4.096, 4.461, 22.357], [8.098, 0.963, 20.775], [3.116, 8.231, 16.107], [8.054, 2.715, 22.734], [8.099, 7.962, 20.775], [5.268, 4.283, 15.099], [1.685, 6.127, 19.162], [6.685, 2.714, 21.259], [4.025, 6.328, 18.222], [3.835, 3.938, 16.684], [6.508, 4.047, 16.902], [2.847, 0.964, 20.771], [5.569, 0.964, 20.967], [9.35, 0.962, 22.358], [0.319, 0.963, 20.963], [1.433, 6.215, 21.253], [2.64, 7.904, 18.642], [5.244, 2.712, 22.784], [6.685, 9.713, 21.257], [8.252, 0.761, 18.719], [5.571, 7.962, 20.966], [9.347, 4.463, 22.361], [8.053, 9.716, 22.732], [8.158, 8.058, 18.67], [2.845, 4.464, 20.773], [10.495, 6.214, 22.782], [3.038, 0.76, 14.632], [0.099, 5.89, 11.704], [7.142, 7.297, 16.903], [3.168, 7.057, 14.666], [5.766, 2.501, 17.719], [3.983, 8.117, 13.33], [5.827, 10.426, 13.231], [6.051, 8.802, 13.815], [8.003, 1.381, 14.009], [8.961, 9.054, 16.855], [5.565, 2.252, 14.287], [2.251, 4.15, 15.535], [7.835, 9.017, 14.447], [3.803, 2.052, 13.586], [4.284, 9.012, 18.068], [1.466, 4.463, 17.312], [0.934, 7.94, 17.47], [0.418, 2.885, 17.475], [1.172, 1.199, 14.647], [8.392, 7.693, 15.564]]}, "run_times": ["melt and quench of 2 cells with the learned potential PET-MAD, 64 runs (164 atoms): 2,758 to 4,999 s each on 4 vCPUs (AMD EPYC, Intel Xeon).", "r²SCAN relaxation, 128 runs (164 atoms): 114 to 558 s each on 16 vCPUs (AMD EPYC, Intel Xeon).", "HSE06 single point, 4 runs (164 atoms): 427 to 525 s each on 16 vCPUs (AMD EPYC)."]}